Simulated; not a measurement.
{"formula": "Rb2GeO3", "space_group": "P2_1/c", "property": "Bader charges", "method": {"name": "r²SCAN, with Bader's analysis of the density", "program": "our DFT code", "known_error": "In our tests on over 100 crystals, our DFT code's and VASP's mean charges of an element differed by 0.01 e in the median, and by about 0.3 e at most, in perchlorates, where our DFT code's match a calculation with all the electrons."}, "notes": ["A Bader charge is not an oxidation state: in a salt it's usually smaller, and in an alloy it also counts how the atoms share the space.", "Our own script averages the atoms' charges, and gives any maximum of the density on a bond between two like atoms of a non-metal or metalloid to those atoms.", "The remaining notes are on the crystal's structure and ground state.", "The gap in r²SCAN is typically 20 to 30% too narrow, by our tests."], "values": {"mean_charges_e": {"Rb": 0.86, "Ge": 2.38, "O": -1.36}, "mean_basin_volumes_Å3": {"Rb": 26.8, "Ge": 8.5, "O": 18.7}}, "structure": {"cell": {"a": 6.669, "b": 13.523, "c": 16.736, "beta": 107.34}, "sites": [["Rb", "4e", 0.0206, 0.1166, 0.4178], ["Rb", "4e", 0.1103, 0.1164, 0.8592], ["Rb", "4e", 0.1119, 0.6991, 0.3014], ["Rb", "4e", 0.2719, 0.5866, 0.5282], ["Rb", "4e", 0.3456, 0.5052, 0.7787], ["Rb", "4e", 0.4238, 0.6435, 0.9968], ["Ge", "4e", 0.1686, 0.1171, 0.6342], ["Ge", "4e", 0.2693, 0.1522, 0.0997], ["Ge", "4e", 0.4677, 0.2468, 0.2853], ["O", "4e", 0.0687, 0.582, 0.8533], ["O", "4e", 0.0987, 0.0615, 0.1133], ["O", "4e", 0.116, 0.235, 0.5801], ["O", "4e", 0.2747, 0.7289, 0.6588], ["O", "4e", 0.2875, 0.0395, 0.5798], ["O", "4e", 0.3032, 0.1943, 0.3361], ["O", "4e", 0.3451, 0.1395, 0.7379], ["O", "4e", 0.3904, 0.1329, 0.0237], ["O", "4e", 0.4748, 0.1714, 0.197]], "relaxed_in": "r²SCAN", "starting_structure": "a measured one from the Crystallography Open Database"}, "ground_state": {"method": "r²SCAN", "program": "our DFT code", "energy_above_hull_meV_per_atom": 0, "magnetic_order": "none"}, "run_times": {"this_property": ["Our DFT code, r²SCAN single point with Bader charges (72 atoms, 36 k-points): 1.9 min on 16 vCPUs (Intel Xeon)."]}}